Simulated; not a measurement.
{"formula": "BiPS4", "space_group": "Ibca", "property": "band gap", "method": {"name": "HSE06, without phonons or spin–orbit coupling, but for the values that name the coupling", "program": "dft", "known_error": "In our tests on 56 compounds of Tl, Pb or Bi, HSE06 without spin–orbit coupling missed the measured gap by 0.5 eV on average, and was usually too wide."}, "notes": ["The change that spin–orbit coupling makes to the gap is from HSE06 made self-consistent with it.", "HSE06's band edges weren't searched for again with the coupling, so its gap with that may really be narrower.", "In our tests on 16 gaps under 4 eV, HSE06 with the coupling was 0.2 eV narrower than measured on average, and it can be 1 eV narrower in an ionic crystal.", "Coordinates of k are in the reciprocal axes of the conventional cell."], "caution": "The crystal's structure or ground state is in some doubt; see the notes after the results.", "values": {"band_gap_eV": 2.29, "gap_type": "direct", "valence_top_at": "zone-boundary point k = (0, 0, 1)", "conduction_bottom_at": "zone-boundary point k = (0, 0, 1)", "least_direct_gap_eV": 2.29, "band_gap_with_spin_orbit_eV": 1.87, "least_direct_gap_with_spin_orbit_eV": 1.87}, "structure": {"cell": {"a": 11.058, "b": 10.6, "c": 19.535}, "sites": [["Bi", "8e", 0, 0.25, 0.1059], ["Bi", "8e", 0, 0.25, 0.3624], ["P", "8c", 0.0366, 0, 0.25], ["P", "8d", 0.25, 0.2814, 0], ["S", "16f", 0.0707, 0.0046, 0.6646], ["S", "16f", 0.0958, 0.1108, 0.4964], ["S", "16f", 0.1409, 0.1584, 0.2578], ["S", "16f", 0.2404, 0.1738, 0.0864]], "relaxed_in": "r²SCAN+rVV10", "starting_structure": "a measured one from the Crystallography Open Database"}, "ground_state": {"method": "r²SCAN+rVV10", "program": "dft", "energy_above_hull_meV_per_atom": 0, "band_gap_eV": 1.78, "band_gap_with_spin_orbit_eV": 1.4, "magnetic_order": "none"}, "notes_on_the_results": {"notes": ["The remaining notes are on the crystal's structure and ground state.", "An estimate puts this formula's other structure higher. It rests on a stored DFT result in the DFT code's r²SCAN+D4, shifted by a fit to the scale of the DFT code's r²SCAN+rVV10. Only the shift depends on a structure that a learned potential relaxed.", "The ground state's band edges weren't searched for again with spin–orbit coupling, so its gap with that may be too wide."]}, "run_times": {"this_property": ["HSE06 single point with band energies, 2 runs (48 atoms, 9 k-points): 63 s (bands at 2 k-points) and 80 s (bands at 6 k-points) on 32 vCPUs (AMD EPYC).", "HSE06+SOC single point with band energies (48 atoms, 9 k-points, bands at 2 k-points): 11 min on 32 vCPUs (Intel Xeon).", "Together these used 6.9 vCPU-hours."]}}